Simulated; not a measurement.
{"formula": "K4ZnAs2", "space_group": "R-3m", "property": "point defect", "of": {"defect": "interstitial Zn"}, "method": {"name": "r²SCAN+rVV10 supercell at one k-point, searched from several starting structures in PBEsol, corrected for its size, and set against HSE06's band edges", "program": "VASP 6.6.1, with our DFT code for the band edges and the permittivity, and pydefect 0.10.1 for the correction"}, "notes": ["Charges from +2 to 0 were calculated, in a supercell of 56 atoms whose images lie 11.4 Å apart. There, at one mean-value k-point, away from Γ, VASP relaxed seven defect structures with PBEsol, and then, with r²SCAN+rVV10, the best at each charge that the defect held. A relaxation stops, often at its first step in the second functional, once it is predicted to gain under 4 meV more in the first or 8 meV in the second, and that gain is counted. One that runs out of steps may have up to 50 meV left. The size correction (after Kumagai and Oba) uses a static permittivity of 6.4 to 10.3 by axis.", "The remaining notes are on the crystal's structure and ground state.", "The gap in r²SCAN+rVV10 is typically 20 to 30% too narrow, by our tests."], "caution": "Some of these results are doubtful; see the notes after them.", "values": {"host_band_gap_eV": 1.43, "stable_charges": [2, 0], "further_charges_may_be_stable": true, "transition_levels": [{"charges": "+2/0", "above_valence_band_eV": 0.48, "below_conduction_band_eV": 0.95}], "formation_energy_with_fermi_level_at_valence_band_top_eV": {"+2": 0.18, "0": 1.15}, "formation_energy_with_fermi_level_in_mid_gap_eV": 1.15, "growth_for_these_energies": {"favours_the_defect": "most", "chemical_potentials_from_elements_at_0_K_eV": {"Zn": -0.09}, "in_equilibrium_with": ["solid KZnAs from the Materials Project", "solid KZn₁₃ from the Materials Project"]}, "opposite_growth": {"chemical_potentials_from_elements_at_0_K_eV": {"Zn": -0.89}, "in_equilibrium_with": ["solid K₃As from the Materials Project", "solid K₅As₄ from the Materials Project"], "adds_to_formation_energy_eV": 0.8}}, "structure": {"cell": {"a": 5.69, "c": 26.706}, "sites": [["K", "6c", 0, 0, 0.2085], ["K", "6c", 0, 0, 0.3829], ["Zn", "3a", 0, 0, 0], ["As", "6c", 0, 0, 0.0854]], "relaxed_in": "r²SCAN+rVV10", "starting_structure": "a measured one from the Crystallography Open Database"}, "ground_state": {"method": "r²SCAN+rVV10", "program": "our DFT code", "energy_above_hull_meV_per_atom": 0, "magnetic_order": "none"}, "notes_on_the_results": {"notes": ["Aligned by the mean electrostatic potential, HSE06's valence-band top lies 0.21 eV below r²SCAN+rVV10's, and its conduction-band bottom 0.13 eV above r²SCAN+rVV10's, whose gap is 1.09 eV with the supercell's settings. Unless it is said below, a deep level stays put while those edges move, so its depth changes by that edge's shift.", "The level (+2/0) is where those two charges cross, but the charge +1 may be stable between them, since the search for a trapped electron found only one that has at most a quarter of its orbital on any one atom, and whose depth this method can't give. Such a carrier can still be a small polaron that one atom shares with its neighbours. By r²SCAN or r²SCAN+rVV10, with the self-interaction taken out, most that we examined had over two thirds of their orbital on seven atoms. The charge of 0 may not be stable at all, since the state at a charge of +1 may lie lower.", "At a charge of +2, it has 2 As at 2.34 Å, and one K atom has moved 2.3 Å away from it. At a charge of 0, it has 8 K at 3.34 to 3.57 Å and 4 As at 3.75 to 3.94 Å.", "From its element at 0 K, whatever else that would form, it costs 0.09 eV less.", "No run was made at a negative charge, since the search stops where PBEsol shows no level of the defect's own for more electrons, so such a state isn't ruled out.", "These further numbers aren't settled. A state at a charge of +1 isn't counted, since a carrier might trap itself more deeply. If it is counted, then by r²SCAN+rVV10's own states, at +2, +1 and 0, the metastable (+2/+1) lies 0.70 eV above the valence-band top. At a charge of +1 the search for a trapped electron found one that is bound by 0.94 eV, but only 19% of it lies on its leading atom. The distortion that traps the electron costs 0.33 eV, so that its light would peak at 0.16 eV.", "Only its likeliest places were calculated, so a lower one may have been missed. At a charge of +2 it has pushed one K so far that it may have taken that atom's site, and left that atom as the interstitial. The two may then cost less apart. Only the nearest neighbours are listed, so longer bonds may be left out."], "on_the_method": {"known_error": "This sort of defect wasn't checked systematically, but donors' levels deeper than 0.1 eV were 0.4 eV from measured ones on average, and anion vacancies' 0.6 eV; formation energies were 0.5 eV off for Schottky and Frenkel pairs, nearly all in halides, and a like calculation of neutral oxygen vacancies was 0.8 eV off."}}, "run_times": {"this_property": ["Our DFT code, r²SCAN single point, 2 runs (7 atoms): 5 s (32 k-points) and 8 s (196 k-points) on 4 vCPUs (AMD EPYC).", "Our DFT code, r²SCAN single point with band energies, 3 runs (7 atoms, 32 k-points): from 6 s (bands at 12 k-points) to 10 s (bands at 47 k-points) on 4 vCPUs (AMD EPYC), summing to 23 s.", "Our DFT code, HSE06 single point (7 atoms, 64 k-points): 46 s on 16 vCPUs (AMD EPYC).", "Our DFT code, r²SCAN single point with band energies (7 atoms, 108 k-points, bands at 4 k-points): 6 s on 4 vCPUs (AMD EPYC).", "Our DFT code, r²SCAN DFPT Γ-point phonons, permittivity and Born charges with their ground state (7 atoms, 108 k-points, further k-points of its own for the field's response): 30 s on 16 vCPUs (AMD EPYC).", "pydefect, finite-size charge corrections, 13 runs: 2 to 4 s each on 4 vCPUs, summing to 30 s.", "Its runs, timed or not, include those on the perfect crystal, and any on an element, but not those behind its hull of competing phases."]}}